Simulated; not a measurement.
{"title": "PH₃(g) → PH₂* + H*, at the two atoms of one dimer (bare Si and bare Si) on Si(001)-2×1, with one Sb atom just under the site", "sort": "dissociative adsorption", "process": "epitaxy on Si from the vapour, or its doping, pretreatment or contamination", "equation": "PH₃(g) → PH₂* + H*", "surface": "Si(001)-2×1, with one Sb atom just under the site: rows of dimers, eight to a cell. It is clean. The site is the two atoms of one dimer (Si and Si), which are bare. In the equation, * marks a group on the surface.", "molecules": ["phosphine"], "series": [{"series": "dissociative adsorption, as a guest atom changes (reaction: PH₃(g) → PH₂* + H*; crystal: Si; face: (001)-2×1; cover of the other sites: none; at the two atoms of one dimer (bare Si and bare Si))", "what_changes": "a guest atom", "here": "with one Sb atom just under the site"}, {"series": "dissociative adsorption, as the reaction changes (crystal: Si; face: (001)-2×1; cover of the other sites: none; a guest atom: with one Sb atom just under the site; at the two atoms of one dimer (bare Si and bare Si))", "what_changes": "the reaction", "here": "PH₃(g) → PH₂* + H*"}], "method": {"slab": "The slab has 7 atomic layers, and was built at the bulk's r²SCAN+rVV10 lattice constants. Its lowest two layers are held, as is the underside's ending of H. The top's reconstruction and cover were chosen, and weren't tested against others. For this record DFT relaxed all but the 64 held atoms of the slab's 144 (Si₁₁₁SbH₃₂), in a periodic cell of 15.37 by 15.37 Å at 90° (2.36 nm²) that is 25 Å high.", "dft": "Plane-wave PAW DFT in our DFT code, with a cutoff of 510 eV (around which the plane waves fade out), the single k-point (0.25, 0.25), Gaussian smearing of 0.02 eV and a dipole correction. Each gas is one molecule in a box, at the same cutoff. Structures were converged on r²SCAN+rVV10's own forces, to 0.03 eV/Å unless a doubt says otherwise, by our optimiser, in which a learned potential only chooses the next point. Each energy is then a single point with a search for lower electronic states, magnetic ones included. The values in HSE06-D3(BJ), rev-vdW-DF2 and RPBE are such single points on r²SCAN+rVV10's structures, and not those methods' own minima or saddles. RPBE has no dispersion term, so can put a state that dispersion binds, as it does a large adsorbed molecule, far too high.", "search": "Paths were searched with the potential PET-MAD (PET-MAD-S 1.6, learned from r²SCAN without spin), with D3(BJ) added. From 2 choices of reacting atoms it relaxed 214 poses with the bonds half made, tried to climb from 24 of them to saddles, and drove the bonds from 20 other starts, and found 39 paths, repeats included. Some of those tries were on this slab with its other bare atoms of group IV capped by H, since the potential can let them catch the fragments. A saddle from there was only a first guess on the bare slab. 3 of the lowest paths were then tried in DFT. The record gives one that runs downhill from the gas if there is one, and otherwise the lowest, preferring those without side reactions. Each saddle has a negative curvature in DFT, and was followed down on both sides. A lower path, or another reaction altogether, may exist. Any barrier between the gas and the path's start wasn't searched for in DFT. For the product, DFT also began from a like step's form, with this step's elements put in and relaxed on a learned potential.", "zero_point_terms": "They are harmonic, from the vibrations of 10 atoms at and around the reacting bonds, with all the others held. Each is for r²SCAN+rVV10's own states, and needn't suit a method whose value is between others.", "warnings": "The optimiser's points go through the program's interface for dynamics, which can warn of a trajectory's energy whenever the search jumps to an unrelated structure. A real change of electronic state at a given structure shows against its single point, and is then listed as a doubt."}, "known_errors": ["This sort of step missed our check against measurements. Against 3 measured activation energies of hydrides' and HCl's sticking on Si(001) and Ge(001), with zero-point terms added and the lowest of our mechanisms for each, r²SCAN+rVV10 was off by 0.33 eV on average (98% of their mean size), and too low in each. On the same structures the error was 0.26 eV (77%) in HSE06-D3(BJ), 0.21 eV (62%) in rev-vdW-DF2, 0.19 eV (57%) in RPBE. An apparent activation energy of sticking is only a rough measure of the saddle's energy from the gas.", "In 94 random steps of this kind, a second search with two to four times the tries found a path more than 0.1 eV lower, or one with no barrier, in 6, where barriers averaged 1.0 eV. Six slower ones hadn't ended, and neither search can find a mechanism that wasn't among its routes.", "On our structures, mostly of non-metals, VASP's single points repeated 133 of r²SCAN+rVV10's barriers to 0.008 eV on average (1% of their mean size), and 159 reaction energies to 0.012 eV (1%). A finer k-mesh moved such values by under 0.01 eV on average (under 1%), and by 0.17 eV at most.", "Energies are electronic ones, extrapolated to no smearing, with no zero-point, thermal or entropy terms and no spin–orbit coupling. They hold for this slab and coverage, and the slab's size wasn't varied for this case."], "doubts": ["Some of these results are doubtful; see the notes after them."], "reacting_bonds": {"site_and_mechanism": "PH₂ goes to a surface Si atom and H to the other", "bonds_to_form": ["P145–Si12", "H146–Si11"], "bonds_to_break": ["P145–H146"]}, "outcome": "One saddle was found on the path.", "values": [{"quantity": "barrier", "definition": "The energy of the saddle less that of the path's start.", "eV": {"r²SCAN+rVV10": 0.77, "HSE06-D3(BJ)": 0.88, "rev-vdW-DF2": 0.76, "RPBE": 0.73}, "agreement": "The slab's 3 methods with dispersion span 0.12 eV, or 16% of r²SCAN+rVV10's value.", "zero_point_term_to_add_eV": {"r²SCAN+rVV10": -0.1}}, {"quantity": "saddle's energy from the gas", "definition": "The energy of the saddle less that of the reactants apart. It's negative where the saddle lies below the gas's level.", "eV": {"r²SCAN+rVV10": -0.55, "HSE06-D3(BJ)": -0.61, "rev-vdW-DF2": -0.33, "RPBE": 0.04}, "agreement": "The slab's 3 methods with dispersion agree on the sign, and span 0.28 eV, or 51% of r²SCAN+rVV10's value. RPBE, without dispersion, has the opposite sign to r²SCAN+rVV10.", "zero_point_term_to_add_eV": {"r²SCAN+rVV10": 0.0}}, {"quantity": "reverse barrier", "definition": "The energy of the saddle less that of the path's end.", "eV": {"r²SCAN+rVV10": 1.67, "HSE06-D3(BJ)": 1.68, "rev-vdW-DF2": 1.58, "RPBE": 1.59}, "agreement": "The slab's 3 methods with dispersion span 0.10 eV, or 6% of r²SCAN+rVV10's value.", "zero_point_term_to_add_eV": {"r²SCAN+rVV10": -0.06}}, {"quantity": "adsorption energy", "definition": "The energy of the path's start less that of the reactants apart. It's negative where the gas binds. In that state Si12–P145 formed already, though none of the step's bonds has parted. Only places near the reacting sites were searched.", "eV": {"r²SCAN+rVV10": -1.32, "HSE06-D3(BJ)": -1.49, "rev-vdW-DF2": -1.09, "RPBE": -0.69}, "agreement": "The slab's 3 methods with dispersion agree on the sign, and span 0.40 eV, or 30% of r²SCAN+rVV10's value. RPBE, without dispersion, has the same sign as r²SCAN+rVV10.", "zero_point_term_to_add_eV": {"r²SCAN+rVV10": 0.1}}, {"quantity": "reaction energy", "definition": "The energy of the path's end less that of the reactants apart. It's negative where the step releases energy. The product is the minimum in which this path ends, and may not be the lowest.", "eV": {"r²SCAN+rVV10": -2.22, "HSE06-D3(BJ)": -2.29, "rev-vdW-DF2": -1.92, "RPBE": -1.55}, "agreement": "The slab's 3 methods with dispersion agree on the sign, and span 0.37 eV, or 17% of r²SCAN+rVV10's value. RPBE, without dispersion, has the same sign as r²SCAN+rVV10.", "zero_point_term_to_add_eV": {"r²SCAN+rVV10": 0.06}}, {"quantity": "reaction energy to the lowest product found", "definition": "The same equation's energy, to the lowest product found, which DFT relaxed from a form that this or a like step had reached. This case's series take this value. Its route or site, before it relaxed: PH₂ goes to a surface Si atom and H to the other. In it Si11 is bonded to P145, Si27, Si12 and Sb23; Si12 is bonded to H146, Si28, Si24 and Si11; P145 is bonded to H147, H148 and Si11; H146 is bonded to Si12.", "eV": {"r²SCAN+rVV10": -2.32, "HSE06-D3(BJ)": -2.36, "rev-vdW-DF2": -1.99, "RPBE": -1.65}, "agreement": "The slab's 3 methods with dispersion agree on the sign, and span 0.37 eV, or 16% of r²SCAN+rVV10's value. RPBE, without dispersion, has the same sign as r²SCAN+rVV10."}], "rate_constants": {"about": "log₁₀ of rates in s⁻¹ over one saddle at one site, by harmonic transition-state theory. Each takes its method's energies, and r²SCAN+rVV10's quantum vibrations of the atoms that the zero-point terms cover, with those under 50 cm⁻¹ raised to that. The spread is that of the methods with dispersion. It isn't the whole error, since tunnelling, other paths, anharmonic motion and the other atoms' entropy are left out. None is given where a barrier is too low for the theory, or from a molecule that the method binds by under 3kT. They haven't been checked against measurements, and aren't rates of growth or etching.", "tables": [{"of": "From the gas over the saddle. It's for a free site and an ideal gas at 1 Torr, and holds while adsorbed molecules mostly desorb again. None is given where they would mostly fill the site.", "rates": [{"celsius": 400, "log10_per_second": {"r²SCAN+rVV10": null, "HSE06-D3(BJ)": null, "rev-vdW-DF2": 4.3, "RPBE": 1.5}}, {"celsius": 600, "log10_per_second": {"r²SCAN+rVV10": null, "HSE06-D3(BJ)": null, "rev-vdW-DF2": 3.8, "RPBE": 1.7}}, {"celsius": 800, "log10_per_second": {"r²SCAN+rVV10": 4.6, "HSE06-D3(BJ)": null, "rev-vdW-DF2": 3.6, "RPBE": 1.8}}, {"celsius": 1000, "log10_per_second": {"r²SCAN+rVV10": 4.3, "HSE06-D3(BJ)": 4.6, "rev-vdW-DF2": 3.5, "RPBE": 2.0}, "spread_in_decades": 1.1}]}, {"of": "From the path's start over the saddle. The molecule can desorb instead, so this doesn't rank gases by how readily they react.", "rates": [{"celsius": 400, "log10_per_second": {"r²SCAN+rVV10": 7.4, "HSE06-D3(BJ)": 6.6, "rev-vdW-DF2": 7.5, "RPBE": 7.7}, "spread_in_decades": 0.9}, {"celsius": 600, "log10_per_second": {"r²SCAN+rVV10": 8.6, "HSE06-D3(BJ)": 7.9, "rev-vdW-DF2": 8.7, "RPBE": 8.8}, "spread_in_decades": 0.8}, {"celsius": 800, "log10_per_second": {"r²SCAN+rVV10": 9.3, "HSE06-D3(BJ)": 8.8, "rev-vdW-DF2": 9.4, "RPBE": 9.5}, "spread_in_decades": 0.6}, {"celsius": 1000, "log10_per_second": {"r²SCAN+rVV10": 9.8, "HSE06-D3(BJ)": 9.4, "rev-vdW-DF2": 9.9, "RPBE": 10.0}, "spread_in_decades": 0.5}]}, {"of": "Backwards from the path's end over the saddle.", "rates": [{"celsius": 400, "log10_per_second": {"r²SCAN+rVV10": 0.6, "HSE06-D3(BJ)": 0.6, "rev-vdW-DF2": 1.3, "RPBE": 1.3}, "spread_in_decades": 0.7}, {"celsius": 600, "log10_per_second": {"r²SCAN+rVV10": 3.4, "HSE06-D3(BJ)": 3.4, "rev-vdW-DF2": 3.9, "RPBE": 3.9}, "spread_in_decades": 0.5}, {"celsius": 800, "log10_per_second": {"r²SCAN+rVV10": 5.2, "HSE06-D3(BJ)": 5.1, "rev-vdW-DF2": 5.6, "RPBE": 5.6}, "spread_in_decades": 0.5}, {"celsius": 1000, "log10_per_second": {"r²SCAN+rVV10": 6.4, "HSE06-D3(BJ)": 6.4, "rev-vdW-DF2": 6.7, "RPBE": 6.7}, "spread_in_decades": 0.3}]}]}, "notes": ["HSE06-D3(BJ)'s values are less sure, since the program warned of the surface before the step, the path's start, the saddle and the path's end (dispersion reference change, gap may close)."], "states": {"about": "All of these are r²SCAN+rVV10's, unless a key names another method. An atom's number is its place in the cell, and a bonded neighbour is any atom within about 1.3 times the sum of the covalent radii, which at a saddle can be a mere contact. Energies count from the surface before the step, with any arriving gas far away. An imaginary wavenumber is from DFT's curvature along a direction that the optimiser's model gave, so its size is a lower limit. Stiff vibrations are the harmonic ones above 1300 cm⁻¹, of the atoms around the reacting bonds alone. Bader's charges are left out where their basins were doubtful, and on a slab with covalent bonds between like atoms, where their signs can mislead. Löwdin's are on another scale, and are too positive by the electrons that their orbitals miss, as their mean shows. Atoms' moments are Hirshfeld's. A slab's gap and edges are those of the whole thin slab at its k-points, surface states and underside included, so they aren't the material's own. Those points omit Γ, so they can overstate even the slab's gap, and serve only to compare states. Where a molecule has no bound empty level, its LUMO is a state of its box. The dipole is the whole cell's, and is positive where its positive end is on top.", "in_order": [{"state": "the surface before the step", "is": "a minimum", "bonded_neighbours_Å": {"Si11": "Si12 2.37, Si27 2.41, Sb23 2.64", "Si12": "Si28 2.31, Si24 2.33, Si11 2.37"}, "loewdin_charges_e": {"Si11": -0.12, "Si12": 0.15, "mean of all atoms": 0.04}, "moments_muB": {"cell": 1.0, "Si12": 0.24, "Si7": 0.13}, "gap_eV": {"r²SCAN+rVV10": 0.2, "HSE06-D3(BJ)": 0.33}, "band_edges_from_the_vacuum_eV": {"r²SCAN+rVV10": {"highest_filled": -4.92, "lowest_empty": -4.73}, "HSE06-D3(BJ)": {"highest_filled": -4.87, "lowest_empty": -4.54}}, "dipole_e_Å": -0.36}, {"state": "the arriving gas", "is": "a molecule of PH₃", "lengths_Å": {"P145–H146": 1.42}, "stiff_vibrations_per_cm": [2395, 2403, 2405], "bonded_neighbours_Å": {"P145": "H146 1.42, H147 1.42, H148 1.42", "H146": "P145 1.42"}, "loewdin_charges_e": {"P145": 0.06, "H146": 0.04, "mean of all atoms": 0.05}, "homo_lumo_gap_eV": {"r²SCAN+rVV10": 6.77, "HSE06-D3(BJ)": 6.92}}, {"state": "the path's start", "is": "a minimum", "energy_eV": -1.32, "lengths_Å": {"P145–Si12": 2.29, "H146–Si11": 4.02, "P145–H146": 1.41}, "stiff_vibrations_per_cm": [2368, 2458, 2473], "bonded_neighbours_Å": {"Si11": "Si27 2.41, Si12 2.45, Sb23 2.64", "Si12": "P145 2.29, Si28 2.36, Si24 2.38, Si11 2.45", "P145": "H146 1.41, H147 1.41, H148 1.41, Si12 2.29", "H146": "P145 1.41"}, "loewdin_charges_e": {"Si11": -0.2, "Si12": 0.09, "P145": 0.47, "H146": 0.09, "mean of all atoms": 0.04}, "moments_muB": {"cell": 1.0, "Si7": 0.57}, "gap_eV": {"r²SCAN+rVV10": 0.35, "HSE06-D3(BJ)": 0.68}, "dipole_e_Å": 0.1}, {"state": "the saddle", "is": "a saddle", "energy_eV": -0.55, "lengths_Å": {"P145–Si12": 2.28, "H146–Si11": 1.98, "P145–H146": 1.6}, "angles_deg": {"H146–P145–Si12": 87, "P145–H146–Si11": 115}, "imaginary_wavenumber_per_cm": 915, "stiff_vibrations_per_cm": [1405, 2323, 2442], "bonded_neighbours_Å": {"Si11": "Si27 2.37, Si12 2.42, Sb23 2.60", "Si12": "P145 2.28, Si28 2.34, Si24 2.36, Si11 2.42", "P145": "H147 1.41, H148 1.42, H146 1.60, Si12 2.28", "H146": "P145 1.60"}, "loewdin_charges_e": {"Si11": -0.12, "Si12": 0.09, "P145": 0.27, "H146": 0.06, "mean of all atoms": 0.04}, "moments_muB": {"cell": 1.0, "Si7": 0.57}, "gap_eV": {"r²SCAN+rVV10": 0.42, "HSE06-D3(BJ)": 0.76}, "dipole_e_Å": -0.02}, {"state": "the path's end", "is": "a minimum", "energy_eV": -2.22, "lengths_Å": {"P145–Si12": 2.27, "H146–Si11": 1.49, "P145–H146": 3.79}, "stiff_vibrations_per_cm": [2175, 2340, 2354], "bonded_neighbours_Å": {"Si11": "H146 1.49, Si27 2.34, Si12 2.40, Sb23 2.58", "Si12": "P145 2.27, Si28 2.36, Si24 2.37, Si11 2.40", "P145": "H147 1.42, H148 1.42, Si12 2.27", "H146": "Si11 1.49"}, "loewdin_charges_e": {"Si11": 0.17, "Si12": 0.14, "P145": 0.0, "H146": -0.03, "mean of all atoms": 0.04}, "moments_muB": {"cell": 1.0, "Si7": 0.57}, "gap_eV": {"r²SCAN+rVV10": 0.41, "HSE06-D3(BJ)": 0.75}, "dipole_e_Å": -0.36}]}, "structures": {"about": "Positions in Å of the reacting groups and the atoms that hold them, with the vacuum along +z. The slab is periodic in its plane, so two bonded atoms may be printed a cell apart. The minima and saddles are r²SCAN+rVV10's.", "the path's start": "Si11 8.38 7.87 15.48; Si12 10.72 7.71 14.77; Sb23 7.78 5.82 13.92; Si24 11.40 5.66 13.79; Si27 7.84 9.52 13.82; Si28 11.42 9.72 13.76; P145 11.83 7.68 16.78; H146 11.52 6.62 17.65; H147 11.64 8.82 17.59; H148 13.24 7.61 16.68", "the saddle": "Si11 8.48 7.86 15.28; Si12 10.85 7.69 14.81; Sb23 7.78 5.77 13.91; Si24 11.43 5.64 13.81; Si27 7.80 9.58 13.79; Si28 11.44 9.72 13.79; P145 10.90 7.54 17.08; H146 9.31 7.38 17.02; H147 10.94 8.87 17.55; H148 12.03 6.98 17.76", "the path's end": "Si11 8.55 7.86 15.10; Si12 10.95 7.70 14.99; Sb23 7.76 5.72 13.89; Si24 11.42 5.69 13.83; Si27 7.81 9.62 13.75; Si28 11.43 9.67 13.79; P145 11.70 7.56 17.13; H146 7.98 7.84 16.48; H147 11.72 8.97 17.32; H148 13.07 7.51 16.73"}, "notes_on_the_results": {"doubts": ["The program warned of the lowest product in HSE06-D3(BJ) (dispersion reference change)."]}, "run_times": ["relaxations with the learned potential PET-MAD and D3(BJ) (144 atoms): 49 s on 8 vCPUs (Intel Xeon).", "r²SCAN+rVV10 relaxation in our DFT code, with the learned potential PET-MAD choosing the steps, 13 runs (144 to 148 atoms): 283 to 2,252 s each on 16 vCPUs (AMD EPYC, Intel Xeon, Intel Xeon 6975P-C).", "r²SCAN+rVV10 single point in our DFT code, with a search for lower electronic states, 16 runs (144 to 148 atoms): 191 to 1,214 s each on 16 vCPUs (AMD EPYC, AMD EPYC 9755, Intel Xeon).", "search for the step's paths with the learned potential PET-MAD and D3(BJ), 2 runs (148 to 162 atoms): 3,424 to 4,642 s each on 16 vCPUs (AMD EPYC, Intel Xeon).", "r²SCAN+rVV10 relaxation of a molecule in our DFT code, with the learned potential PET-MAD choosing the steps, 2 runs (4 atoms): 12 to 22 s each on 8 vCPUs (AMD EPYC).", "r²SCAN+rVV10 single point of a molecule in our DFT code, with a search for lower electronic states (4 atoms): 16 s on 8 vCPUs (AMD EPYC).", "r²SCAN+rVV10 search for saddles and their ends in our DFT code, with the learned potential PET-MAD choosing the steps (148 atoms): 3,292 s on 16 vCPUs (AMD EPYC).", "rev-vdW-DF2 single point in our DFT code, with a search for lower electronic states, 2 runs (144 to 148 atoms): 156 to 187 s each on 16 vCPUs (AMD EPYC, Intel Xeon 6975P-C).", "RPBE single point in our DFT code, with a search for lower electronic states, 2 runs (144 to 148 atoms): 153 to 186 s each on 16 vCPUs (AMD EPYC, AMD EPYC 9755).", "HSE06-D3(BJ) single point in our DFT code, with a search for lower electronic states (148 atoms): 21 s on one H100.", "rev-vdW-DF2 single point of a molecule in our DFT code, with a search for lower electronic states (4 atoms): 9 s on 8 vCPUs (AMD EPYC).", "RPBE single point of a molecule in our DFT code, with a search for lower electronic states (4 atoms): 6 s on 8 vCPUs (AMD EPYC).", "HSE06-D3(BJ) single point of a molecule in our DFT code, with a search for lower electronic states (4 atoms): 10 s on 8 vCPUs (AMD EPYC).", "HSE06-D3(BJ) single point in our DFT code, with a search for lower electronic states (144 atoms): 25 s on one H200.", "rev-vdW-DF2 single points on 3 structures in our DFT code, with a search for lower electronic states (148 atoms): 310 s on 16 vCPUs (AMD EPYC).", "RPBE single points on 3 structures in our DFT code, with a search for lower electronic states (148 atoms): 293 s on 16 vCPUs (AMD EPYC).", "HSE06-D3(BJ) single points on 3 structures in our DFT code, with a search for lower electronic states (148 atoms): 63 s on one H200.", "r²SCAN+rVV10 force constants by finite differences in our DFT code, 4 runs (144 to 148 atoms): 1,230 to 2,414 s each on 16 vCPUs (AMD EPYC, Intel Xeon).", "r²SCAN+rVV10 force constants by finite differences in our DFT code (4 atoms): 36 s on 8 vCPUs (AMD EPYC).", "search for the lowest product with the learned potential PET-MAD and D3(BJ) (148 atoms): 359 s on 16 vCPUs (AMD EPYC)."]}